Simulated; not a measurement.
{"formula": "ErPO4", "space_group": "I4_1/amd", "property": "relaxed structure and ground state", "method": {"name": "optB88-vdW", "program": "VASP 6.6.1", "in_general": "The crystal is relaxed with density functional theory in VASP, a plane-wave PAW code, using optB88-vdW, a nonlocal van der Waals functional, with spin. DFT starts from a learned potential's guess (PET-MAD or PET-OMat) where that lies near the starting structure, and from the starting structure too where the guess goes far. A few collinear magnetic orders are tried wherever a moment survives, and the relaxation keeps the starting symmetry unless such an order lowers it. All this is at 0 K, for perfectly ordered crystals, without zero-point energy, spin–orbit coupling or a Hubbard U. VASP gives the energies, forces and stresses, and our own optimiser moves the atoms and the cell, with the stress corrected for the finite cutoff.", "caveats": ["Holding 4f in the core can leave false steps in formation energy against La and Lu, which keep it in the valence. We haven't measured them in optB88-vdW. A frozen 4f shell overstates the lanthanides' contraction. In our r²SCAN tests against measured cells, insulators' volumes were typically 2% too large with Pr or Nd and 1 to 2% too small with Dy to Tm, against 0.5% too large with Y, La or Lu.", "Our PAW files hold the 4f electrons of Er in the core, as those of a trivalent ion, so its 4f moments and levels are left out unless a method treats that shell by name."]}, "notes": ["Er is calculated as trivalent, with its 4f electrons held in the core, so their moment and levels are left out.", "Holding 4f in the core can leave false steps in formation energy against La and Lu, which keep it in the valence. We haven't measured them in optB88-vdW. A frozen 4f shell overstates the lanthanides' contraction. In our r²SCAN tests against measured cells, insulators' volumes were typically 2% too large with Pr or Nd and 1 to 2% too small with Dy to Tm, against 0.5% too large with Y, La or Lu."], "values": {"volume_Å3_per_atom": 11.81, "density_g_per_cm3": 6.15, "formation_energy_eV_per_atom": -3.254, "band_gap_eV": 6.04, "least_direct_gap_eV": 6.04, "magnetic_order_without_4f_moments": "none"}, "structure": {"origin_choice": 2, "cell": {"a": 6.86, "c": 6.023}, "sites": [["Er", "4a", 0, 0.75, 0.125], ["P", "4b", 0, 0.25, 0.375], ["O", "16h", 0, 0.0736, 0.2135]], "relaxed_in": "optB88-vdW", "starting_structure": "a measured one from the Crystallography Open Database", "before_relaxation": {"space_group": "I4_1/amd", "origin_choice": 2, "cell": {"a": 6.851, "c": 5.997}, "sites": [["Er", "4a", 0, 0.75, 0.125], ["P", "4b", 0, 0.25, 0.375], ["O", "16h", 0, 0.0743, 0.216]]}}, "measured": ["Measured at an unlisted temperature: a = 6.851 Å and c = 5.997 Å (Ni et al., American Mineralogist 80, 21, 1995; COD 9001658). The relaxed volume is 0.7% larger. In the measured cell, the relaxed fractional coordinates put every atom within 0.02 Å of its measured place."], "notes_on_the_results": {"notes": ["Relaxed ErPO₄: space group I4_1/amd, 12 atoms in the primitive cell, 11.81 Å³ per atom, 6.15 g/cm³", "Neighbours: Er has 8 O (4 at 2.28 and 4 at 2.37 Å) [distorted ErO₈ triangular dodecahedron]. P has 4 O at 1.55 Å. O has 1 P at 1.55 Å and 2 Er at 2.28 and 2.37 Å. The shortest Er–Er distance is 3.75 Å.", "Formation energy: −3.254 eV per atom, from hcp Er (space group P6_3/mmc), black P (space group Cmce; measured enthalpies usually start from red P or else from white P, which lies higher) and O₂ molecules.", "Magnetism: no moments survive from a start with parallel spins. Er's 4f moment is left out, since its 4f electrons are held in the core.", "Band gap (optB88-vdW): 6.04 eV, direct, at Γ."]}, "run_times": {"this_calculation": ["VASP, optB88-vdW single point, 2 runs (12 atoms): 47 s (144 k-points) and 69 s (32 k-points, spin-polarised, light settings) on 16 vCPUs.", "The learned potential PET-OMat, finite-difference Hessian to precondition DFT's relaxation (12 atoms): 9 s on 4 vCPUs (AMD EPYC).", "VASP, optB88-vdW relaxation (12 atoms, 32 k-points, 3 steps): 76 s on 16 vCPUs (Intel Xeon).", "VASP, optB88-vdW single point with band energies (12 atoms, 4×4×4 k-mesh, bands at 53 k-points): 75 s on 16 vCPUs (AMD EPYC).", "Together these used 72 vCPU-minutes."]}}